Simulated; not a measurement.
{"formula": "Mg4MnS5", "space_group": "C2/m", "property": "band gap and magnetic moments under pressure", "method": {"name": "r²SCAN, from cells of slightly less and more volume with the shape and atoms relaxed, at 0 K", "program": "dft", "known_error": "In our tests of r²SCAN on nine mostly stiff crystals without moments, the gap's dE/d ln V was on average 1.0 eV from the measured one and its dE/dP 7 meV per GPa, though a soft crystal's error per GPa can be many times that, and those tests say nothing of a magnet's slopes."}, "notes": ["The remaining notes are on the crystal's structure and ground state.", "A non-collinear magnetic order, of which none was calculated, may be lower.", "r²SCAN can choose the wrong magnetic order, or give one to a crystal that really has none."], "caution": "The crystal's structure or ground state is in some doubt; see the notes after the results.", "structure": {"cell": {"a": 12.201, "b": 3.679, "c": 9.012, "beta": 119.5}, "sites": [["Mg", "4i", 0.2004, 0, 0.7999], ["Mg", "4i", 0.4005, 0, 0.6008], ["Mn", "2a", 0, 0, 0], ["S", "2c", 0, 0, 0.5], ["S", "4i", 0.1999, 0, 0.3], ["S", "4i", 0.4, 0, 0.0999]], "relaxed_in": "r²SCAN", "starting_structure": "a calculated one from the Alexandria database"}, "values": {"gap_slope_with_pressure_meV_per_GPa": -36.7, "gap_slope_with_log_volume_eV": 2.96, "least_direct_gap_slope_with_log_volume_eV": 2.79, "log_moment_slope_with_log_volume": 0.06, "hydrostatic_bulk_modulus_GPa": 80.7}, "ground_state": {"method": "r²SCAN", "program": "dft", "energy_above_hull_meV_per_atom": 15, "band_gap_eV": 2.59, "magnetic_order": "antiferromagnetic"}, "notes_on_the_results": {"notes": ["With 2% less and more volume (steps of 0.02 in ln V), and the shape and atoms relaxed, in the same magnetic order, the pressure changes by +1.68 and −1.55 GPa, which is a bulk modulus of 80.7 GPa. Each 1% of volume changes a by 0.33%, b by 0.34% and c by 0.33%, and the angles too.", "The r²SCAN gap changes by −61 meV when squeezed and by +57 meV when stretched, so dE/d ln V is 2.96 eV and dE/dP is −36.7 meV per GPa.", "The least direct gap changes by −58 meV when squeezed and by +54 meV when stretched, so its dE/d ln V is 2.79 eV and its dE/dP is −34.6 meV per GPa.", "The integral of the spin density's size, which is 0.49 μB per atom, changes by −0.13% when squeezed and by +0.12% when stretched, so d ln m/d ln V is 0.06.", "The remaining notes are on the crystal's structure and ground state.", "Without a U, the gap in r²SCAN of a compound with moments on an open d shell can be several times too narrow."]}, "run_times": {"this_property": ["r²SCAN relaxation in a fixed cell, 9 runs (40 atoms, 60 k-points, spin-polarised): from 48 s (1 step) to 1.8 min (4 steps) on 16 vCPUs (AMD EPYC), summing to 13 min.", "r²SCAN single point with band energies, 3 runs (40 atoms, 60 k-points, bands at 38 k-points, spin-polarised): 76 to 77 s each on 16 vCPUs (AMD EPYC), summing to 3.8 min.", "Together these used 4.4 vCPU-hours."]}}